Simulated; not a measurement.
{"formula": "Na4CoO4", "space_group": "P-1", "property": "altermagnetism and spin splitting", "method": {"name": "r²SCAN+U (U = 2.3 eV on Co)", "program": "dft", "known_error": "Its classing of a given order agreed with a second analysis for all 137 antiferromagnets in our tests, so it is as sure as the calculated order and structure."}, "notes": ["These values belong to the calculated collinear order, which may well not be the real one, and another order would have others.", "The remaining notes are on the crystal's structure and ground state.", "In our tests on oxides, the gap in r²SCAN with a U missed measured ones by 0.5 eV on average, and was about as often too wide as too narrow.", "r²SCAN+U can choose the wrong magnetic order, or give one to a crystal that really has none."], "structure": {"cell": {"a": 5.656, "b": 5.673, "c": 8.595, "alpha": 71.4, "beta": 80.84, "gamma": 68.28}, "sites": [["Na", "2i", 0.2318, 0.4789, 0.0698], ["Na", "2i", 0.2488, 0.2382, 0.4863], ["Na", "2i", 0.244, 0.6002, 0.6802], ["Na", "2i", 0.2582, 0.0516, 0.8971], ["Co", "2i", 0.2199, 0.843, 0.2543], ["O", "2i", 0.0223, 0.1664, 0.1386], ["O", "2i", 0.0265, 0.6337, 0.3041], ["O", "2i", 0.3539, 0.8458, 0.4279], ["O", "2i", 0.4757, 0.7061, 0.1174]], "relaxed_in": "r²SCAN+U (U = 2.3 eV on Co)", "starting_structure": "a calculated one from the Open Quantum Materials Database"}, "values": {"is_altermagnet": false, "largest_spin_moment_within_a_sphere_μB": 2.99}, "ground_state": {"method": "r²SCAN+U", "program": "dft", "energy_above_hull_meV_per_atom": 0, "magnetic_order": "antiferromagnetic"}, "notes_on_the_results": {"notes": ["In the calculated order, spins are parallel out to 4.87 Å, and opposed in all of the Co–Co pairs at 5.04 Å and in none at 5.21 Å. The real crystal's pattern can be another.", "It isn't an altermagnet, since a translation takes one spin's atoms to the other's, which makes the two spins' bands the same at every k-point. None of the orders that were searched is one."]}}